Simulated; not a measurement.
{"formula": "Rb2BiNpSe4", "space_group": "P2/m", "property": "magnetic ordering temperature, exchange couplings and magnons", "method": {"name": "r²SCAN linear response, with a classical Monte Carlo", "program": "The DFT code and UppASD 6.0.2", "known_error": "Our tests had too few crystals with such spins to give its error."}, "notes": ["These values belong to the calculated collinear order, which may well not be the real one, and another order would have others.", "The spins are turned slightly, with all the electrons free to relax, and the energy is mapped on E = −Σ J e·e over pairs of unit vectors, so a positive J favours parallel spins.", "The response is on a k-mesh of 20 points, with 332 empty bands and a smearing of 0.05 eV.", "The Curie–Weiss temperature is much rougher than an ordering temperature, and can have the wrong sign where couplings compete.", "With the same couplings, quantum spins S would have mean-field and Curie–Weiss temperatures (S + 1)/S times as large as these classical ones.", "The remaining notes are on the crystal's structure and ground state.", "A partly filled 5f shell has several states in r²SCAN, and a calculation can end in one that is up to 0.1 eV per atom above the lowest, with another gap and another ranking of the magnetic orders.", "The ground state's moments on neptunium are the spins alone, without the orbital moments that spin–orbit coupling brings. The real moments on neptunium, and their order, may be quite different, or they may vanish.", "r²SCAN puts the filled 5f levels of neptunium too high and the empty ones too low, so the real gap may be much wider than r²SCAN's.", "The ground state's band edges weren't searched for again with spin–orbit coupling, so its gap with that may be too wide. The ground state's two gaps alone don't show whether spin–orbit coupling has inverted the bands.", "With spin–orbit coupling a gap in r²SCAN+rVV10 is usually too narrow, unless the bands are inverted, so it needn't be nearer the real one than the gap without.", "r²SCAN+rVV10 can choose the wrong magnetic order, or give one to a crystal that really has none."], "caution": "Some of these results are doubtful; see the notes after them.", "structure": {"cell": {"a": 7.485, "b": 4.313, "c": 8.287, "beta": 107.48}, "sites": [["Rb", "1a", 0, 0, 0], ["Rb", "1e", 0.5, 0.5, 0], ["Bi", "1f", 0, 0.5, 0.5], ["Np", "1g", 0.5, 0, 0.5], ["Se", "2m", 0.2355, 0, 0.7049], ["Se", "2n", 0.2668, 0.5, 0.2977]], "relaxed_in": "r²SCAN+rVV10", "starting_structure": "a calculated one from the Alexandria database"}, "values": {"neel_temperature_K": null}, "ground_state": {"method": "r²SCAN+rVV10", "program": "dft", "energy_above_hull_meV_per_atom": 0, "magnetic_order": "antiferromagnetic"}, "notes_on_the_results": {"notes": ["Because of the f moments of Np, none of the figures below is given as a value.", "In this calculation it is an insulator. Its spins are Np 3.99 μB, with what they induce around them. Spin–orbit coupling is left out, and the functional describes the f moments of Np badly, so what follows may be far from the truth.", "The chief couplings in meV, each with the first atom's number of such neighbours and how their spins lie: Np–Np +1.46 (2 at 4.31 Å, opposed), −0.10 (4 at 8.63 Å, half opposed), +0.08 (2 at 8.63 Å, parallel).", "All of one atom's couplings add up to: Np −2.78 meV. In such a sum each counts as positive where it favours this order. The model fades them out between 7 and 14 Å, and each sum is of the faded ones, though the chief couplings are given whole. In the model, parallel spins lie 2.7 meV per spin below this order, with the structure held.", "Cooled in UppASD, the model ends in another collinear order, 3.1 meV per spin below this order. In that state the Np–Np pairs at 4.31 Å that are opposed in this order have a mean cosine of +1.00, and the Np–Np pairs at 8.63 Å that are parallel in this order have a mean cosine of 0.00.", "In a classical Monte Carlo (UppASD) the cooled state orders at 4.9 K, against 13 K in mean field. That state isn't the collinear order that was calculated. Couplings from small turns may not hold so far from the calculated order, so they suggest only that turning some spins would lower it. In one direction its order has next to no stiffness, since its layers or chains are hardly coupled or since couplings cancel, and a lone layer or chain of such spins never quite orders. So the Monte Carlo's figure is only an estimate: the temperature at which the order spreads across the finite sample that was simulated, or across one of its layers. Whether and where the real crystal orders would depend on its anisotropy and on quantum fluctuations, which are left out. The Curie–Weiss temperature is +10 K for these classical spins.", "In our tests this response put near neighbours' couplings up to about 4 meV too far in favour of the order that it started from. With couplings as weak as these, that can decide whether the order is stable, and raise its temperature and its magnons' energies and speeds."]}, "run_times": {"this_property": ["r²SCAN single point (32 atoms, 20 k-points, spin-polarised, light settings): 9.1 min on 16 vCPUs (Intel Xeon).", "r²SCAN single point with exchange couplings (32 atoms, 20 k-points, spin-polarised): 26 min on 32 vCPUs (Intel Xeon).", "UppASD, classical Heisenberg Monte Carlo temperature scan with the model's ground state (4 spins and 84 couplings per cell, supercells of some thousands of spins): 45 s on 16 vCPUs (AMD EPYC).", "Together these used 16 vCPU-hours."]}}